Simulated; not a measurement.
{"formula": "Ag4SiSe4", "space_group": "Cm", "property": "Bader charges", "method": {"name": "r²SCAN, with Bader's analysis of the density", "program": "our DFT code", "known_error": "In our tests on over 100 crystals, our DFT code's and VASP's mean charges of an element differed by 0.01 e in the median, and by about 0.3 e at most, in perchlorates, where our DFT code's match a calculation with all the electrons."}, "notes": ["Sites are numbered by element in the order of the structure's list, and are given only where an element's atoms differ by 0.05 e or more.", "A Bader charge is not an oxidation state: in a salt it's usually smaller, and in an alloy it also counts how the atoms share the space.", "Our own script averages the atoms' charges, and gives any maximum of the density on a bond between two like atoms of a non-metal or metalloid to those atoms.", "The remaining notes are on the crystal's structure and ground state.", "r²SCAN puts Cu's and Ag's filled d levels too high, so such a compound's gap is typically 0.6 to 1.1 eV too narrow, and can close."], "values": {"mean_charges_e": {"Ag": 0.34, "Si": 2.14, "Se": -0.88}, "charges_of_unlike_sites_e": {"Se1": -0.83, "Se2": -0.93, "Se3": -0.87}, "mean_basin_volumes_Å3": {"Ag": 20.2, "Si": 8.5, "Se": 29.1}}, "structure": {"cell": {"a": 9.113, "b": 9.029, "c": 6.656, "beta": 131.39}, "sites": [["Ag", "2a", 0, 0, 0], ["Ag", "2a", 0.2468, 0, 0.5721], ["Ag", "4b", 0.3015, 0.2133, 0.3019], ["Si", "2a", 0.5915, 0, 0.2852], ["Se", "2a", 0.5701, 0, 0.6115], ["Se", "2a", 0.9228, 0, 0.5276], ["Se", "4b", 0.4251, 0.2002, 0.0069]], "relaxed_in": "r²SCAN", "starting_structure": "a calculated one from the Alexandria database"}, "ground_state": {"method": "r²SCAN", "program": "our DFT code", "energy_above_hull_meV_per_atom": 76, "magnetic_order": "none"}, "run_times": {"this_property": ["Our DFT code, r²SCAN single point with Bader charges (9 atoms, 192 k-points): 36 s on 4 vCPUs (AMD EPYC)."]}}